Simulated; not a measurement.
{"pair": "Cl–Hf", "atomic_numbers": [17, 72], "series": ["Short-range repulsion between Cl and another atom", "Short-range repulsion between Hf and another atom"], "about": "The energy of two neutral atoms as they're pushed together, over that of the separate atoms in the same method. It sets how an ion scatters and slows in plasma etching, sputtering and implantation. Each value is that of the lowest electronic state found with the nuclei at rest. A real collision can be too fast to stay in that state, and can eject electrons, and in a solid the neighbours change the last few eV.", "method": "All-electron calculations in PySCF, spin-unrestricted, with scalar relativity (spin-free X2C), Gaussian nuclei, density fitting and no spin–orbit coupling. The basis is Dyall's uncontracted all-electron triple-zeta one, to which we added even-tempered diffuse functions, and d and f functions in its gaps. It has no counterpoise correction. Of the functionals, r²SCAN is the main one, and only ωB97M-V has a term for dispersion.", "search": "At each distance r²SCAN searched the spins and the numbers of filled σ, π, δ and φ orbitals, in the like double-zeta basis, with real orbitals and the symmetry C2v. It moved one electron at a time, tried the neighbouring distances' configurations and orbitals, and tried opposite spins on the two atoms. The other methods ranked up to twelve of its configurations within 2 eV of its lowest, in that basis. Its own lowest few and each of theirs were then run in the triple-zeta basis, where each method gives its lowest. They all start from r²SCAN's orbitals, so they can miss a state that it puts higher or lacks, as where Hartree–Fock would part the two spins further, or slide into another of the same symmetry. No solution's stability was tested, so one may be a saddle point, and too high. For each free atom, up to eight within 2 eV were run in every method. A d-block atom was also run from every high-spin filling of its s and d orbitals, and of their hybrids. Under about 100 eV, Hartree–Fock then made a like search of its own for the pair, and gives the lower of its two results. MP2 and CCSD(T) weren't run on that search's states.", "correlated_methods": "CCSD(T) is unrestricted MP2 in the triple-zeta basis, plus the difference between CCSD(T) and MP2 in the double-zeta one, without its highest empty orbitals. For the pair it's the lowest over the configurations that are lowest in r²SCAN, ωB97M-V or MP2. A run with an amplitude over 0.6 has broken down, and isn't counted, for the pair or for an atom. CCSD(T) also needs the same Hartree–Fock determinant in both bases. So under 100 eV it isn't given where a jump in the difference between their MP2 correlation energies suggests otherwise, as at about 0.2% of points. MP2 and CCSD(T) correlate the outer 33 of the 89 electrons, and are given only at distances where a gap still lies between those and the rest. In MP2 tests of four heavy pairs that freeze shallow shells, that raised the repulsion by up to 4% at 20 to 110 eV, and by up to 16% at a few eV.", "formulas": "ZBL, Kr–C and Molière aren't calculations of this pair. They're the general screened Coulomb formulas that simulators of sputtering and implantation use, with the last two on Firsov's screening length, as in SDTrimSP's manual (Mutzke et al., report IPP 2019-02).", "numerical_checks": "A sample of 89 pairs was searched again, about twice as widely. Atoms with open d shells are the hardest to search, and there is one such atom in 39 of those pairs, and two in 14. Of the sample's 1845 distances, the second search was over 0.05 eV lower at 5 (at worst by 0.08 eV, for Mg–La at 2.2 Å, or 4% of its energy of 2.11 eV), and the first at 4 (at worst by 0.12 eV, for Br–Zr at 2 Å, or 7.1% of its energy of -1.67 eV). At 24 test geometries of 12 pairs, a much finer grid, exact integrals on the same density, and dropping fewer nearly dependent functions each moved r²SCAN's repulsion by at most 0.004 eV, and at most 0.7%.", "lab_check": "This sort of pair hasn't been checked against measurements, which we have only for pairs of noble gases. Pairs of noble gases missed our check against 26 curves of 14 pairs, which were fitted to the scattering of fast beams between 1954 and 1974, and mostly come from one review (Leonas, Sov. Phys. Usp. 15, 266 (1973)). At the middles of those curves, from 0.4 to 78 eV, r²SCAN's closest approach is off by a mean 5.4% (the mark was 5%, the signed mean is +3.7% and the worst 13%), CCSD(T)'s by 5.4% and the ZBL formula's by 9.7%. In its changes between pairs, of a mean 0.61 Å, r²SCAN is off by 21% (the mark was a third), with the right sign in 219 of the 222 over 0.1 Å.", "doubts": ["All the methods lack spin–orbit coupling, which is strong in Hf. In rough tests of six pairs with W, Pt, Pb or Bi (smeared r²SCAN without spin, in the double-zeta basis), it raised the repulsion by 8 to 48% at 2 to 5 eV, and moved it by up to 5% near 35 eV, and by at most 0.6% over 200 eV. So the last few eV are probably too low, and the free atom's spin needn't be the real one's."], "free_atoms_in_r²SCAN": {"Cl": {"spin": 1, "highest_filled_level_eV": -8.44}, "Hf": {"spin": 2, "highest_filled_level_eV": -3.78}}, "energies_eV": [{"distance_Å": 0.3, "r²SCAN": 7159.3, "LDA": 7145.1, "PBE0": 7156.9, "ωB97M-V": 7160.8, "Hartree–Fock": 7163.0, "ZBL": 7824.2, "Kr–C": 7359.3, "Molière": 7766.3}, {"distance_Å": 0.35, "r²SCAN": 4779.0, "LDA": 4766.7, "PBE0": 4777.0, "ωB97M-V": 4780.6, "Hartree–Fock": 4782.5, "ZBL": 5264.5, "Kr–C": 4942.0, "Molière": 5449.8}, {"distance_Å": 0.4, "r²SCAN": 3308.2, "LDA": 3297.4, "PBE0": 3306.7, "ωB97M-V": 3310.1, "Hartree–Fock": 3312.2, "MP2": 3311.2, "ZBL": 3664.8, "Kr–C": 3425.9, "Molière": 3944.9}, {"distance_Å": 0.45, "r²SCAN": 2332.1, "LDA": 2322.9, "PBE0": 2330.7, "ωB97M-V": 2333.7, "Hartree–Fock": 2335.2, "MP2": 2333.1, "CCSD(T)": 2334.5, "ZBL": 2621.7, "Kr–C": 2436.5, "Molière": 2919.7}, {"distance_Å": 0.5, "r²SCAN": 1667.0, "LDA": 1659.3, "PBE0": 1666.1, "ωB97M-V": 1668.5, "Hartree–Fock": 1669.4, "MP2": 1666.3, "CCSD(T)": 1668.1, "ZBL": 1917.8, "Kr–C": 1770.0, "Molière": 2196.5}, {"distance_Å": 0.6, "r²SCAN": 906.2, "LDA": 900.3, "PBE0": 905.9, "ωB97M-V": 907.7, "Hartree–Fock": 909.3, "MP2": 904.4, "CCSD(T)": 906.6, "ZBL": 1081.1, "Kr–C": 983.2, "Molière": 1286.7}, {"distance_Å": 0.7, "r²SCAN": 533.4, "LDA": 528.4, "PBE0": 533.6, "ωB97M-V": 535.0, "Hartree–Fock": 538.1, "MP2": 531.8, "CCSD(T)": 534.3, "ZBL": 642.2, "Kr–C": 575.6, "Molière": 778.1}, {"distance_Å": 0.8, "r²SCAN": 327.7, "LDA": 323.3, "PBE0": 328.1, "ωB97M-V": 329.4, "Hartree–Fock": 333.9, "MP2": 326.3, "CCSD(T)": 328.9, "ZBL": 396.6, "Kr–C": 350.4, "Molière": 480.9}, {"distance_Å": 0.9, "r²SCAN": 204.1, "LDA": 200.1, "PBE0": 204.6, "ωB97M-V": 205.6, "Hartree–Fock": 210.9, "MP2": 202.5, "CCSD(T)": 205.2, "ZBL": 252.5, "Kr–C": 219.5, "Molière": 302.1}, {"distance_Å": 1.0, "r²SCAN": 128.9, "LDA": 125.7, "PBE0": 129.6, "ωB97M-V": 130.5, "Hartree–Fock": 134.8, "MP2": 127.5, "CCSD(T)": 130.0, "ZBL": 164.8, "Kr–C": 140.5, "Molière": 192.2}, {"distance_Å": 1.1, "r²SCAN": 83.28, "LDA": 80.51, "PBE0": 83.86, "ωB97M-V": 84.65, "Hartree–Fock": 88.65, "MP2": 82.21, "CCSD(T)": 84.22, "ZBL": 109.9, "Kr–C": 91.46, "Molière": 123.5}, {"distance_Å": 1.2, "r²SCAN": 54.38, "LDA": 51.97, "PBE0": 54.93, "ωB97M-V": 55.6, "Hartree–Fock": 59.42, "MP2": 53.49, "CCSD(T)": 55.33, "ZBL": 74.7, "Kr–C": 60.27, "Molière": 80.03}, {"distance_Å": 1.3, "r²SCAN": 34.38, "LDA": 32.17, "PBE0": 34.8, "ωB97M-V": 35.33, "Hartree–Fock": 39.31, "MP2": 33.63, "CCSD(T)": 35.21, "ZBL": 51.66, "Kr–C": 40.11, "Molière": 52.22}, {"distance_Å": 1.4, "r²SCAN": 21.03, "LDA": 19.07, "PBE0": 21.36, "ωB97M-V": 21.83, "Hartree–Fock": 25.35, "MP2": 20.45, "CCSD(T)": 21.78, "ZBL": 36.3, "Kr–C": 26.9, "Molière": 34.28}, {"distance_Å": 1.5, "r²SCAN": 11.97, "LDA": 10.23, "PBE0": 12.23, "ωB97M-V": 12.63, "Hartree–Fock": 15.73, "MP2": 11.56, "CCSD(T)": 12.63, "ZBL": 25.88, "Kr–C": 18.16, "Molière": 22.61}, {"distance_Å": 1.6, "r²SCAN": 5.778, "LDA": 4.229, "PBE0": 5.986, "ωB97M-V": 6.306, "Hartree–Fock": 9.015, "MP2": 5.515, "CCSD(T)": 6.334, "ZBL": 18.69, "Kr–C": 12.33, "Molière": 14.99}, {"distance_Å": 1.8, "r²SCAN": -1.228, "LDA": -2.442, "PBE0": -1.087, "ωB97M-V": -0.927, "Hartree–Fock": 1.113, "MP2": -1.253, "CCSD(T)": -0.891, "ZBL": 10.1, "Kr–C": 5.75, "Molière": 6.656}, {"distance_Å": 2.0, "r²SCAN": -4.146, "LDA": -5.097, "PBE0": -4.035, "ωB97M-V": -3.997, "Hartree–Fock": -2.442, "MP2": -4.064, "CCSD(T)": -3.974, "ZBL": 5.682, "Kr–C": 2.719, "Molière": 2.994}], "closest_approach": {"about": "The turning point of a head-on collision with that energy in the centre-of-mass frame, by interpolating each method's energies.", "values": [{"energy_eV": 1, "distance_Å": {"r²SCAN": 1.716, "LDA": 1.676, "PBE0": 1.721, "ωB97M-V": 1.728, "Hartree–Fock": 1.804, "MP2": 1.712, "CCSD(T)": 1.729, "ZBL": 2.669, "Kr–C": 2.271, "Molière": 2.279}, "formulas'_errors_in_%_of_r²SCAN's_distance": {"ZBL": 55.6, "Kr–C": 32.4, "Molière": 32.8}, "of_the_methods_but_Hartree–Fock": {"spread_in_%_of_r²SCAN's_distance": 3.1, "against_ZBL": "all stop the atoms closer together"}}, {"energy_eV": 3, "distance_Å": {"r²SCAN": 1.661, "LDA": 1.627, "PBE0": 1.665, "ωB97M-V": 1.672, "Hartree–Fock": 1.736, "MP2": 1.656, "CCSD(T)": 1.673, "ZBL": 2.236, "Kr–C": 1.974, "Molière": 1.999}, "formulas'_errors_in_%_of_r²SCAN's_distance": {"ZBL": 34.6, "Kr–C": 18.8, "Molière": 20.4}, "of_the_methods_but_Hartree–Fock": {"spread_in_%_of_r²SCAN's_distance": 2.8, "against_ZBL": "all stop the atoms closer together"}}, {"energy_eV": 10, "distance_Å": {"r²SCAN": 1.528, "LDA": 1.503, "PBE0": 1.532, "ωB97M-V": 1.537, "Hartree–Fock": 1.583, "MP2": 1.522, "CCSD(T)": 1.537, "ZBL": 1.804, "Kr–C": 1.654, "Molière": 1.699}, "formulas'_errors_in_%_of_r²SCAN's_distance": {"ZBL": 18.0, "Kr–C": 8.3, "Molière": 11.2}, "of_the_methods_but_Hartree–Fock": {"spread_in_%_of_r²SCAN's_distance": 2.2, "against_ZBL": "all stop the atoms closer together"}}, {"energy_eV": 30, "distance_Å": {"r²SCAN": 1.329, "LDA": 1.314, "PBE0": 1.331, "ωB97M-V": 1.335, "Hartree–Fock": 1.362, "MP2": 1.324, "CCSD(T)": 1.334, "ZBL": 1.456, "Kr–C": 1.373, "Molière": 1.432}, "formulas'_errors_in_%_of_r²SCAN's_distance": {"ZBL": 9.6, "Kr–C": 3.3, "Molière": 7.8}, "of_the_methods_but_Hartree–Fock": {"spread_in_%_of_r²SCAN's_distance": 1.6, "against_ZBL": "all stop the atoms closer together"}}, {"energy_eV": 100, "distance_Å": {"r²SCAN": 1.058, "LDA": 1.051, "PBE0": 1.059, "ωB97M-V": 1.061, "Hartree–Fock": 1.071, "MP2": 1.055, "CCSD(T)": 1.06, "ZBL": 1.124, "Kr–C": 1.079, "Molière": 1.148}, "formulas'_errors_in_%_of_r²SCAN's_distance": {"ZBL": 6.3, "Kr–C": 2.0, "Molière": 8.6}, "of_the_methods_but_Hartree–Fock": {"spread_in_%_of_r²SCAN's_distance": 1.0, "against_ZBL": "all stop the atoms closer together"}}, {"energy_eV": 300, "distance_Å": {"r²SCAN": 0.818, "LDA": 0.815, "PBE0": 0.819, "ωB97M-V": 0.82, "Hartree–Fock": 0.823, "MP2": 0.817, "CCSD(T)": 0.819, "ZBL": 0.861, "Kr–C": 0.833, "Molière": 0.902}, "formulas'_errors_in_%_of_r²SCAN's_distance": {"ZBL": 5.2, "Kr–C": 1.7, "Molière": 10.1}, "of_the_methods_but_Hartree–Fock": {"spread_in_%_of_r²SCAN's_distance": 0.5, "against_ZBL": "all stop the atoms closer together"}}, {"energy_eV": 1000, "distance_Å": {"r²SCAN": 0.583, "LDA": 0.582, "PBE0": 0.583, "ωB97M-V": 0.583, "Hartree–Fock": 0.583, "MP2": 0.583, "CCSD(T)": 0.583, "ZBL": 0.614, "Kr–C": 0.597, "Molière": 0.649}, "formulas'_errors_in_%_of_r²SCAN's_distance": {"ZBL": 5.4, "Kr–C": 2.4, "Molière": 11.4}, "of_the_methods_but_Hartree–Fock": {"spread_in_%_of_r²SCAN's_distance": 0.2, "against_ZBL": "all stop the atoms closer together"}}, {"energy_eV": 3000, "distance_Å": {"r²SCAN": 0.4138, "LDA": 0.4133, "PBE0": 0.4137, "ωB97M-V": 0.4138, "Hartree–Fock": 0.4139, "MP2": 0.4139, "ZBL": 0.4294, "Kr–C": 0.4191, "Molière": 0.4454}, "formulas'_errors_in_%_of_r²SCAN's_distance": {"ZBL": 3.8, "Kr–C": 1.3, "Molière": 7.6}, "of_the_methods_but_Hartree–Fock": {"spread_in_%_of_r²SCAN's_distance": 0.1, "against_ZBL": "all stop the atoms closer together"}}]}, "momentum_transfer_cross_section": {"about": "The classical scattering integral of 1 − cos θ over the impact area, at that energy in the centre-of-mass frame, by our own quadrature. A calculated curve counts only where it's positive, so the pair's attraction is left out. The nuclear stopping is the energy that the moving atom loses to one at rest, integrated over the impact area, and so is that area times half its loss in a head-on collision. It's for the elements' mean masses, and leaves out electronic stopping.", "values": [{"energy_eV": 100, "area_Å²": {"r²SCAN": 4.14, "LDA": 4.08, "PBE0": 4.15, "ωB97M-V": 4.17, "Hartree–Fock": 4.28, "MP2": 4.11, "CCSD(T)": 4.16, "ZBL": 4.64, "Kr–C": 4.24, "Molière": 4.74}, "formulas'_errors_in_%_of_r²SCAN's_area": {"ZBL": 12.1, "Kr–C": 2.5, "Molière": 14.5}, "nuclear_stopping": {"Cl on Hf": {"energy_in_the_laboratory_eV": 120, "eV_Å²": {"r²SCAN": 137.0, "ZBL": 154.0}}, "Hf on Cl": {"energy_in_the_laboratory_eV": 603, "eV_Å²": {"r²SCAN": 691.0, "ZBL": 774.0}}}}, {"energy_eV": 300, "area_Å²": {"r²SCAN": 2.54, "LDA": 2.51, "PBE0": 2.54, "ωB97M-V": 2.55, "Hartree–Fock": 2.58, "MP2": 2.53, "CCSD(T)": 2.54, "ZBL": 2.79, "Kr–C": 2.61, "Molière": 3.02}, "formulas'_errors_in_%_of_r²SCAN's_area": {"ZBL": 10.1, "Kr–C": 2.8, "Molière": 19.0}, "nuclear_stopping": {"Cl on Hf": {"energy_in_the_laboratory_eV": 360, "eV_Å²": {"r²SCAN": 252.0, "ZBL": 278.0}}, "Hf on Cl": {"energy_in_the_laboratory_eV": 1810, "eV_Å²": {"r²SCAN": 1270.0, "ZBL": 1400.0}}}}, {"energy_eV": 1000, "area_Å²": {"r²SCAN": 1.34, "LDA": 1.33, "PBE0": 1.34, "ωB97M-V": 1.34, "Hartree–Fock": 1.34, "MP2": 1.34, "CCSD(T)": 1.34, "ZBL": 1.48, "Kr–C": 1.39, "Molière": 1.65}, "formulas'_errors_in_%_of_r²SCAN's_area": {"ZBL": 10.5, "Kr–C": 4.1, "Molière": 23.6}, "nuclear_stopping": {"Cl on Hf": {"energy_in_the_laboratory_eV": 1199, "eV_Å²": {"r²SCAN": 444.0, "ZBL": 490.0}}, "Hf on Cl": {"energy_in_the_laboratory_eV": 6035, "eV_Å²": {"r²SCAN": 2230.0, "ZBL": 2470.0}}}}, {"energy_eV": 3000, "area_Å²": {"r²SCAN": 0.692, "LDA": 0.691, "PBE0": 0.692, "ωB97M-V": 0.693, "Hartree–Fock": 0.693, "MP2": 0.692, "ZBL": 0.756, "Kr–C": 0.717, "Molière": 0.834}, "formulas'_errors_in_%_of_r²SCAN's_area": {"ZBL": 9.1, "Kr–C": 3.6, "Molière": 20.5}, "nuclear_stopping": {"Cl on Hf": {"energy_in_the_laboratory_eV": 3596, "eV_Å²": {"r²SCAN": 688.0, "ZBL": 751.0}}, "Hf on Cl": {"energy_in_the_laboratory_eV": 18105, "eV_Å²": {"r²SCAN": 3470.0, "ZBL": 3780.0}}}}]}, "electronic_states": {"about": "In r²SCAN. The screening is the energy as a share of the bare nuclei's repulsion. The spin is the excess of electrons with one spin over those with the other, or 2S. Where S² is well over S(S + 1), the determinant mixes several spin states, and its spin needn't be the true ground state's. Other methods' spins are given where their lowest configuration's differs. A dipole is positive if the second atom's end is. The next configuration's energy is over the lowest's, and is given only where one that was run lies within 1 eV. It has to differ in its numbers of σ, π, δ or φ electrons, or of doubly filled orbitals.", "values": [{"distance_Å": 0.3, "screening": 0.122, "electrons": "33 σ, 36 π, 16 δ, 4 φ", "spin": 1, "S²": 0.75, "highest_filled_level_eV": -3.59, "dipole_D": -0.26, "starts_tried": 5}, {"distance_Å": 0.35, "screening": 0.0949, "electrons": "32 σ, 37 π, 16 δ, 4 φ", "spin": 1, "S²": 0.76, "highest_filled_level_eV": -2.82, "dipole_D": -0.94, "next_configuration_eV": 0.07, "starts_tried": 9}, {"distance_Å": 0.4, "screening": 0.0751, "electrons": "33 σ, 36 π, 16 δ, 4 φ", "spin": 1, "S²": 0.75, "highest_filled_level_eV": -3.01, "dipole_D": -4.13, "starts_tried": 9}, {"distance_Å": 0.45, "screening": 0.0595, "electrons": "33 σ, 36 π, 16 δ, 4 φ", "spin": 1, "S²": 0.75, "highest_filled_level_eV": -3.59, "dipole_D": -1.9, "starts_tried": 6}, {"distance_Å": 0.5, "screening": 0.0473, "electrons": "33 σ, 36 π, 16 δ, 4 φ", "spin": 1, "S²": 0.75, "highest_filled_level_eV": -3.45, "dipole_D": -1.66, "starts_tried": 6}, {"distance_Å": 0.6, "screening": 0.0308, "electrons": "33 σ, 36 π, 16 δ, 4 φ", "spin": 1, "S²": 0.75, "highest_filled_level_eV": -3.45, "dipole_D": -1.42, "starts_tried": 6}, {"distance_Å": 0.7, "screening": 0.0212, "electrons": "33 σ, 36 π, 16 δ, 4 φ", "spin": 1, "S²": 0.75, "highest_filled_level_eV": -3.57, "dipole_D": -1.1, "starts_tried": 7}, {"distance_Å": 0.8, "screening": 0.0149, "electrons": "33 σ, 36 π, 16 δ, 4 φ", "spin": 1, "S²": 0.75, "highest_filled_level_eV": -3.81, "dipole_D": -0.43, "starts_tried": 14}, {"distance_Å": 0.9, "screening": 0.0104, "electrons": "33 σ, 36 π, 16 δ, 4 φ", "spin": 1, "S²": 0.75, "highest_filled_level_eV": -3.75, "dipole_D": 0.44, "next_configuration_eV": 0.58, "starts_tried": 17}, {"distance_Å": 1.0, "screening": 0.00732, "electrons": "34 σ, 36 π, 15 δ, 4 φ", "spin": 1, "S²": 0.77, "highest_filled_level_eV": -3.95, "dipole_D": 0.38, "spin_in_other_methods": {"Hartree–Fock": 5}, "next_configuration_eV": 0.68, "starts_tried": 18}, {"distance_Å": 1.1, "screening": 0.0052, "electrons": "35 σ, 36 π, 14 δ, 4 φ", "spin": 3, "S²": 3.76, "highest_filled_level_eV": -4.01, "dipole_D": -1.62, "spin_in_other_methods": {"Hartree–Fock": 5}, "next_configuration_eV": 0.61, "starts_tried": 23}, {"distance_Å": 1.2, "screening": 0.0037, "electrons": "35 σ, 36 π, 14 δ, 4 φ", "spin": 3, "S²": 3.76, "highest_filled_level_eV": -3.91, "dipole_D": -1.01, "spin_in_other_methods": {"LDA": 1, "ωB97M-V": 1, "Hartree–Fock": 5, "CCSD(T)": 1}, "next_configuration_eV": 0.13, "starts_tried": 22}, {"distance_Å": 1.3, "screening": 0.00254, "electrons": "36 σ, 36 π, 13 δ, 4 φ", "spin": 1, "S²": 0.76, "highest_filled_level_eV": -3.72, "dipole_D": -0.03, "next_configuration_eV": 0.47, "starts_tried": 15}, {"distance_Å": 1.4, "screening": 0.00167, "electrons": "36 σ, 36 π, 13 δ, 4 φ", "spin": 1, "S²": 0.76, "highest_filled_level_eV": -3.33, "dipole_D": 0.37, "next_configuration_eV": 0.71, "starts_tried": 17}, {"distance_Å": 1.5, "screening": 0.00102, "electrons": "36 σ, 36 π, 13 δ, 4 φ", "spin": 1, "S²": 0.76, "highest_filled_level_eV": -3.18, "dipole_D": 0.48, "next_configuration_eV": 0.82, "starts_tried": 17}, {"distance_Å": 1.6, "screening": 0.000525, "electrons": "36 σ, 36 π, 13 δ, 4 φ", "spin": 1, "S²": 0.77, "highest_filled_level_eV": -3.19, "dipole_D": 0.43, "next_configuration_eV": 0.7, "starts_tried": 19}, {"distance_Å": 1.8, "screening": -0.000125, "electrons": "36 σ, 36 π, 13 δ, 4 φ", "spin": 1, "S²": 0.79, "highest_filled_level_eV": -3.44, "dipole_D": 0.26, "next_configuration_eV": 0.54, "starts_tried": 18}, {"distance_Å": 2.0, "screening": -0.00047, "electrons": "36 σ, 36 π, 13 δ, 4 φ", "spin": 1, "S²": 0.83, "highest_filled_level_eV": -3.82, "dipole_D": 0.41, "next_configuration_eV": 0.41, "starts_tried": 21}]}, "convergence_with_the_basis": [{"distance_Å": 0.4, "r²SCAN_eV": {"double_zeta": 3344.1, "triple_zeta": 3308.2, "quadruple_zeta": 3303.8}, "triple_over_quadruple_in_%": 0.1}, {"distance_Å": 0.8, "r²SCAN_eV": {"double_zeta": 334.5, "triple_zeta": 327.7, "quadruple_zeta": 326.6}, "triple_over_quadruple_in_%": 0.3}, {"distance_Å": 1.3, "r²SCAN_eV": {"double_zeta": 35.16, "triple_zeta": 34.38, "quadruple_zeta": 34.15}, "triple_over_quadruple_in_%": 0.7}, {"distance_Å": 1.6, "r²SCAN_eV": {"double_zeta": 5.973, "triple_zeta": 5.778, "quadruple_zeta": 5.687}, "triple_over_quadruple_in_%": 1.6}], "against_VASP": {"about": "How close VASP's PAW files can come. These are other runs than those above: r²SCAN without spin and with Fermi smearing of 0.3 eV, for the pair and its atoms, so that both codes treat spin and occupations alike. The values are free energies. VASP had its PBE-made files, a cubic box of 11 Å and the stated cutoff. Its error is against PySCF with all electrons, and includes those of its frozen cores, its overlapping spheres, its cutoff and its box, and that of PySCF's basis. The box's reached 3.5% in tests with Cs, at 3 eV. VASP's error is given as a percentage only where the all-electron repulsion is over 3 eV. A null is a run that didn't converge or finish, as VASP's may not where its spheres overlap far.", "values": [{"distance_Å": 0.9, "all_electrons_eV": 203.8, "VASP_eV": {"Cl and Hf at 400 eV": 94.82, "Cl and Hf_pv at 400 eV": 141.6, "Cl_h and Hf_sv_GW at 900 eV": 194.9}, "error_in_%": {"Cl and Hf at 400 eV": -53.5, "Cl and Hf_pv at 400 eV": -30.5, "Cl_h and Hf_sv_GW at 900 eV": -4.4}}, {"distance_Å": 1.0, "all_electrons_eV": 128.7, "VASP_eV": {"Cl and Hf at 400 eV": 71.63, "Cl and Hf_pv at 400 eV": 98.2, "Cl_h and Hf_sv_GW at 900 eV": 127.8}, "error_in_%": {"Cl and Hf at 400 eV": -44.3, "Cl and Hf_pv at 400 eV": -23.7, "Cl_h and Hf_sv_GW at 900 eV": -0.7}}, {"distance_Å": 1.1, "all_electrons_eV": 83.33, "VASP_eV": {"Cl and Hf at 400 eV": 54.67, "Cl and Hf_pv at 400 eV": 69.44, "Cl_h and Hf_sv_GW at 900 eV": 85.02}, "error_in_%": {"Cl and Hf at 400 eV": -34.4, "Cl and Hf_pv at 400 eV": -16.7, "Cl_h and Hf_sv_GW at 900 eV": 2.0}}, {"distance_Å": 1.2, "all_electrons_eV": 54.13, "VASP_eV": {"Cl and Hf at 400 eV": 41.54, "Cl and Hf_pv at 400 eV": 48.71, "Cl_h and Hf_sv_GW at 900 eV": 56.63}, "error_in_%": {"Cl and Hf at 400 eV": -23.3, "Cl and Hf_pv at 400 eV": -10.0, "Cl_h and Hf_sv_GW at 900 eV": 4.6}}, {"distance_Å": 1.3, "all_electrons_eV": 34.17, "VASP_eV": {"Cl and Hf at 400 eV": 30.07, "Cl and Hf_pv at 400 eV": 32.43, "Cl_h and Hf_sv_GW at 900 eV": 36.26}, "error_in_%": {"Cl and Hf at 400 eV": -12.0, "Cl and Hf_pv at 400 eV": -5.1, "Cl_h and Hf_sv_GW at 900 eV": 6.1}}, {"distance_Å": 1.4, "all_electrons_eV": 20.82, "VASP_eV": {"Cl and Hf at 400 eV": 20.04, "Cl and Hf_pv at 400 eV": 20.38, "Cl_h and Hf_sv_GW at 900 eV": 22.16}, "error_in_%": {"Cl and Hf at 400 eV": -3.7, "Cl and Hf_pv at 400 eV": -2.1, "Cl_h and Hf_sv_GW at 900 eV": 6.5}}, {"distance_Å": 1.5, "all_electrons_eV": 11.76, "VASP_eV": {"Cl and Hf at 400 eV": 11.81, "Cl and Hf_pv at 400 eV": 11.66, "Cl_h and Hf_sv_GW at 900 eV": 12.53}, "error_in_%": {"Cl and Hf at 400 eV": 0.5, "Cl and Hf_pv at 400 eV": -0.8, "Cl_h and Hf_sv_GW at 900 eV": 6.5}}, {"distance_Å": 1.6, "all_electrons_eV": 5.574, "VASP_eV": {"Cl and Hf at 400 eV": 5.675, "Cl and Hf_pv at 400 eV": 5.509, "Cl_h and Hf_sv_GW at 900 eV": 5.97}, "error_in_%": {"Cl and Hf at 400 eV": 1.8, "Cl and Hf_pv at 400 eV": -1.2, "Cl_h and Hf_sv_GW at 900 eV": 7.1}}, {"distance_Å": 1.8, "all_electrons_eV": -1.404, "VASP_eV": {"Cl and Hf at 400 eV": -1.428, "Cl and Hf_pv at 400 eV": -1.508, "Cl_h and Hf_sv_GW at 900 eV": -1.34}}, {"distance_Å": 2.0, "all_electrons_eV": -4.286, "VASP_eV": {"Cl and Hf at 400 eV": -4.336, "Cl and Hf_pv at 400 eV": -4.37, "Cl_h and Hf_sv_GW at 900 eV": -4.299}}, {"distance_Å": 2.2, "all_electrons_eV": -5.165, "VASP_eV": {"Cl and Hf at 400 eV": -5.177, "Cl and Hf_pv at 400 eV": -5.212, "Cl_h and Hf_sv_GW at 900 eV": -5.178}}]}, "notes_on_the_results": {"doubts": ["CCSD(T) gave no result at 0.4 Å, as it or its Hartree–Fock run didn't converge, or its frozen orbitals had no gap above them in the smaller basis."]}, "run_times": ["a free atom's levels in PySCF, in r²SCAN and then Hartree–Fock, to choose its frozen core, 2 runs (1 atoms): 2 to 20 s each on 16 vCPUs (AMD EPYC).", "all-electron runs of a free atom in PySCF: a search of its configurations in r²SCAN, and then LDA, PBE0, ωB97M-V, Hartree–Fock, MP2 and CCSD(T), 2 runs (1 atoms): 6 to 361 s each on 16 vCPUs (AMD EPYC).", "all-electron runs of the pair at each distance in PySCF: a search of its configurations in r²SCAN, and then LDA, PBE0, ωB97M-V, Hartree–Fock, MP2 and CCSD(T) (2 atoms): 3,303 s on 32 vCPUs (AMD EPYC).", "a search of the pair's configurations, in all-electron Hartree–Fock in PySCF (2 atoms): 2,779 s on 16 vCPUs (AMD EPYC).", "all-electron runs of a free atom in PySCF, from each high-spin filling of its s and d orbitals: r²SCAN, LDA, PBE0, ωB97M-V, Hartree–Fock, MP2 and CCSD(T) (1 atoms): 365 s on 16 vCPUs (Intel Xeon).", "all-electron r²SCAN single points without spin in PySCF, of the pair and its atoms (2 atoms): 182 s on 16 vCPUs (Intel Xeon)."]}